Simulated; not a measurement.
{"formula": "WMn2B4", "space_group": "Immm", "property": "surface energy and work function", "of": {"face": "(0 0 1)", "termination": "Mn, with B at 0.52 Å beneath it as cut"}, "method": {"name": "r²SCAN on a slab", "program": "dft", "known_error": "In our r²SCAN tests on four faces of Fe and Ni, work functions were 0.25 to 1.0 eV too low, and Fe's mean surface energy matched measurement; other magnets' are untested."}, "notes": ["The slab was started in the crystal's magnetic order, and no other was tried at the face.", "The surface stress is rough: in our test on one face of a metal, it went from 0.8 to 1.9 N/m with the mesh and the thickness.", "The moments are sizes, for each element's outermost atoms, however deep those lie. Each is within a sphere whose radius is about 0.4 of its atom's shortest bond, so a change in that bond at the face changes the value by that alone.", "The cut breaks 43.1 Mn–Mn (2.70 Å) and 21.5 Mn–B (2.15 Å) bonds per nm², for the two new faces together.", "The slab is bare and stoichiometric. A learned potential (PET-OMat) chose its cut and starting positions, from which r²SCAN relaxed it. A reconstruction may have been missed, and no other thickness was tried.", "The values leave out spin–orbit coupling.", "The remaining notes are on the crystal's structure and ground state.", "r²SCAN can give a metal moments that are too large, or that the real one lacks, and can choose the wrong order."], "structure": {"cell": {"a": 3.008, "b": 3.087, "c": 12.868}, "sites": [["W", "2a", 0, 0, 0], ["Mn", "4j", 0.5, 0, 0.1866], ["B", "4i", 0, 0, 0.4287], ["B", "4j", 0.5, 0, 0.3539]], "relaxed_in": "r²SCAN", "starting_structure": "a calculated one from the Materials Project", "slab": {"atoms": 14, "thickness_A": 12.9, "surface_cell": {"a": 3.01, "b": 3.09, "gamma": 90.0}}}, "values": {"surface_energy_J_per_m2": 2.29, "work_function_eV": 3.49, "tensile_surface_stress_averaged_over_directions_N_per_m": 0.7, "outer_atoms_move_out_from_slab_middle_A": {"Mn": 0.06}, "moment_within_spheres_of_topmost_atoms_μB": {"Mn": 3.17}, "their_moment_within_spheres_in_the_crystal_μB": {"Mn": 2.16}}, "ground_state": {"method": "r²SCAN", "program": "dft", "energy_above_hull_meV_per_atom": 37, "magnetic_order": "ferromagnetic"}, "run_times": {"this_property": ["The learned potential PET-OMat, first guess at the structure, which DFT may not use (7 atoms): 8 s on 4 vCPUs (AMD EPYC).", "The learned potential PET-OMat, screening and relaxations of candidate slabs, 3 runs (at most 96 atoms): from 33 s (1 face) to 2.3 min (14 faces) on 16 vCPUs, summing to 3.8 min.", "r²SCAN relaxation in a fixed cell (35 atoms, 54 k-points, spin-polarised, cell with vacuum, 6 steps): 6 s on one H100 GPU.", "r²SCAN relaxation in a fixed cell, 3 runs (spin-polarised, cell with vacuum): from 20 s (14 atoms, 144 k-points, 6 steps) to 2.1 min (56 atoms, 36 k-points, 6 steps) on 16 vCPUs (AMD EPYC), summing to 3.5 min.", "r²SCAN single point (35 atoms, 104 k-points, spin-polarised, cell with vacuum): 5 s on one H100 GPU.", "r²SCAN single point (7 atoms, 3,328 k-points, spin-polarised): 1.7 min on 4 vCPUs (Intel Xeon 6975P-C).", "r²SCAN single point, 6 runs (spin-polarised): from 23 s (14 atoms, 324 k-points, cell with vacuum) to 2.6 min (56 atoms, 90 k-points, cell with vacuum) on 16 vCPUs (AMD EPYC), summing to 6.1 min.", "Together these used 3.7 vCPU-hours and 11 s of an H100.", "These runs were for 4 cuts of its faces together."]}}